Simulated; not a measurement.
{"formula": "Co3F8·2H2O", "space_group": "P-1", "property": "magnetic ordering temperature, exchange couplings and magnons", "method": {"name": "r²SCAN+U (U = 2.3 eV on Co) fit to collinear orders' energies, with a classical Monte Carlo", "program": "The DFT code and UppASD 6.0.2", "known_error": "On oxides and fluorides with a U it was mostly too low, and came within a quarter of the measured ordering temperature for 7 of 9 in our first test but only 1 of 11 in a second, where it gave 0.1 to 2 times the measured one, and it was far too high for a ferromagnetic iodide."}, "notes": ["These values belong to the calculated collinear order, which may well not be the real one, and another order would have others.", "The couplings are from the energies of collinear orders, with the relaxed crystal held. 14 runs were made, in cells of up to 34 atoms. The k-meshes have 60 to 120 points.", "The Curie–Weiss temperature is much rougher than an ordering temperature, and can have the wrong sign where couplings compete.", "A coupling's neighbours are the number of such pairs that an atom of its first site has, on average.", "With a U the couplings and magnons may still be too strong. Classical spins order too low, which can hide that in the temperature.", "An element's sites are numbered as they come in the structure.", "The remaining notes are on the crystal's structure and ground state.", "In our tests on five chlorides and bromides, the gap in r²SCAN with a U was up to 1.5 eV too narrow. We have tested no fluoride, whose gap may be several eV too narrow.", "r²SCAN+U can choose the wrong magnetic order, or give one to a crystal that really has none.", "With a U, an order of the d orbitals can distort a crystal far more than it really does."], "caution": "Some of these results are doubtful; see the notes after them.", "values": {"curie_temperature_K": null, "mean_field_temperature_K": null, "curie_weiss_temperature_K": -415, "model_keeps_the_order": true, "magnon_bandwidth_meV": null, "mean_spins_with_what_they_induce_μB": {"Co3": 3.0, "Co1": 4.0, "Co2": 4.0}, "chief_couplings": [{"pair": "Co3–Co1", "distance_Å": 3.7, "neighbours": 2, "spins": "parallel", "J_meV": -7.4}, {"pair": "Co3–Co2", "distance_Å": 3.7, "neighbours": 2, "spins": "opposed", "J_meV": -15.0}, {"pair": "Co1–Co2", "distance_Å": 3.7, "neighbours": 2, "spins": "opposed", "J_meV": -22.9}, {"pair": "Co1–Co2", "distance_Å": 3.72, "neighbours": 2, "spins": "opposed", "J_meV": -28.7}, {"pair": "Co3–Co3", "distance_Å": 5.19, "neighbours": 2, "spins": "parallel", "J_meV": -1.6}]}, "structure": {"cell": {"a": 5.195, "b": 5.307, "c": 7.228, "alpha": 70.51, "beta": 71, "gamma": 89.66}, "sites": [["Co", "1a", 0, 0, 0], ["Co", "1e", 0.5, 0.5, 0], ["Co", "1f", 0.5, 0, 0.5], ["O", "2i", 0.2583, 0.7563, 0.4453], ["H", "2i", 0.108, 0.8194, 0.3948], ["H", "2i", 0.3275, 0.6168, 0.3896], ["F", "2i", 0.1533, 0.0775, 0.701], ["F", "2i", 0.1699, 0.674, 0.0558], ["F", "2i", 0.3054, 0.1955, 0.9912], ["F", "2i", 0.4212, 0.3394, 0.2862]], "relaxed_in": "r²SCAN+U (U = 2.3 eV on Co)", "starting_structure": "a calculated one from the Open Quantum Materials Database"}, "ground_state": {"method": "r²SCAN+U", "program": "dft", "energy_above_hull_meV_per_atom": 26, "magnetic_order": "ferrimagnetic", "kind_of_order_is_decided_in_this_method": false}, "notes_on_the_results": {"notes": ["They are fitted to E = −Σ J e·e over pairs of unit vectors, so a positive J favours parallel spins. There are 7 couplings, out to 5.2 Å, which take in those of longer bonds. Of the couplings, 2 are too small to tell from none, and taken as none. The fit has no separate term for 2 bonds within that reach, the shortest at 5.19 Å, so their couplings are either missing or taken in by others. The fit misses the energies by 0.35 meV per spin, where those energies span 89 meV per spin.", "All of one atom's couplings add up to: Co3 +12.0, Co1 +88.3, Co2 +133 meV. In such a sum each counts as positive where it favours this order. In the model, parallel spins lie 89 meV per spin above this order, with the structure held.", "This order isn't quite stable in the model, but cooling it in UppASD finds nothing that is lower by a thousandth of its energy.", "In a classical Monte Carlo (UppASD) it orders at 201 K, against 403 K in mean field. Near its ordering temperature its more weakly coupled spins have lost most of their order, which loosens the ties among the rest. So that temperature is from a second Monte Carlo, on a larger sample that is shaped for the stiffness left there. It is only an estimate, and may be the temperature at which the order spreads across one of that sample's layers. In a ferrimagnet the Curie–Weiss temperature describes only the susceptibility far above the transition, and says little about the transition itself. But the spins that order there have next to no net moment, which lies on others that would order lower, so that is no Curie temperature.", "Since this order isn't stable in the model, it has no magnons.", "With the same couplings, quantum spins that all had one S would have mean-field and Curie–Weiss temperatures (S + 1)/S times as large as these classical ones. But the model's moments differ in size, and if the real spins do too, no such factor holds.", "The remaining notes are on the crystal's structure and ground state.", "The crystal's relaxation began in space group C2/m with 17 atoms in the primitive cell, and didn't keep that symmetry.", "The magnetic order is undecided, since the lowest states are too close to rank with confidence."]}, "run_times": {"this_property": ["r²SCAN+U single point, 14 runs (spin-polarised): from 20 s (17 atoms, 120 k-points) to 5.5 min (34 atoms, 4×4×4 k-mesh) on 16 vCPUs (Intel Xeon), summing to 18 min.", "UppASD, classical Heisenberg Monte Carlo temperature scan with the model's ground state (3 spins and 9 couplings per cell, supercells of some thousands of spins): 44 s on 16 vCPUs (AMD EPYC).", "UppASD, classical Heisenberg Monte Carlo temperature scan on a larger sample (a supercell of some tens of thousands of spins): 2.7 min on 16 vCPUs (AMD EPYC).", "Together these used 5.7 vCPU-hours."]}}